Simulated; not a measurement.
{"subject": "AlP with Ge on 3.12% of the P sites (7.6×10²⁰ cm⁻³)", "series": ["Dopants on 3.12% of the P sites of AlP (7.6×10²⁰ cm⁻³)", "Ge on P in AlP"], "host": {"name": "AlP", "space_group": "F-43m", "conventional_vectors_ang": {"a": [5.478, 0.0, 0.0], "b": [0.0, 5.478, 0.0], "c": [0.0, 0.0, 5.478]}, "about": "Its lattice was relaxed beforehand in our DFT code, with r²SCAN.", "conduction_edge_at": "X", "valence_edge_at": "Γ"}, "cell": {"about": "One neutral dopant in a periodic cell with the undoped lattice, so the dopants form an ordered array, all of them substitutional, with no pairs, clusters or compensating defects. It doesn't show whether so much can be dissolved, or how much of it would be active in a real sample. In particular, one neutral dopant can't form a negative DX centre by taking another's electron.", "formula": "Al32P31Ge", "nearest_dopants_apart_ang": 11.0, "vectors_ang": [[10.957, 0.0, 0.0], [0.0, 10.957, 0.0], [0.0, 0.0, 10.957]]}, "structure": {"method": "r²SCAN in VASP 6.6.1 (our patched build), on a k-mesh of 3×3×3, through Γ, with our own optimiser. PBEsol first relaxed 6 starts with no symmetry in a cell of 64 atoms: the dopant on its site, with its neighbours moved out or in, with a bond broken in either of two ways, and shaken. r²SCAN then relaxed the lowest few there, each with the symmetry that it nearly had, and the best once more with no symmetry and a bond stretched. A form with less symmetry is taken only if it's lower by about 0.03 eV. In r²SCAN, a dopant whose valence differs from the replaced atom's began with a moment, and unless one is given lost it, or was lower without it. A hybrid's own relaxation, which wasn't run, might trap a carrier that this leaves free.", "site": "P site, beside 4 Al", "point_group": "-43m", "keeps_the_site's_symmetry": true, "dopant's_move_ang": 0.0, "bonds_ang": ["Al 2.442", "Al 2.442", "Al 2.442", "Al 2.442"], "moment_bohr_magnetons": 0.93, "the_replaced_atom's_bonds_ang": ["Al 2.372", "Al 2.372", "Al 2.372", "Al 2.372"], "atoms_near_the_dopant_ang": ["Ge 0.000 0.000 0.000", "Al -1.410 -1.410 -1.410", "Al -1.410 1.410 1.410", "Al 1.410 -1.410 1.410", "Al 1.410 1.410 -1.410", "P 0.002 2.759 2.759", "P -0.002 2.759 -2.759", "P -0.002 -2.759 2.759", "P 0.002 -2.759 -2.759", "P 2.759 0.002 2.759", "P 2.759 -0.002 -2.759", "P 2.759 2.759 0.002", "P 2.759 -2.759 -0.002", "P -2.759 -0.002 2.759", "P -2.759 0.002 -2.759", "P -2.759 2.759 -0.002", "P -2.759 -2.759 0.002"], "other_forms": [{"energy_over_it_eV": -0.03, "site": "P site, beside 4 Al", "point_group": "3m", "keeps_the_site's_symmetry": false, "dopant's_move_ang": 0.1, "bonds_ang": ["Al 2.423", "Al 2.423", "Al 2.423", "Al 2.577"], "moment_bohr_magnetons": 1.0}], "notes": ["Another site or form lies close, and the other methods might prefer it."]}, "lattice_strain": {"method": "r²SCAN in VASP 6.6.1 (our patched build): the doped cell's stress, less the undoped cell's and corrected for the plane waves' cutoff and the forces left on its atoms, over the host's stiffness. This is the strain that would free the cell, to first order, averaged over the dopant's orientations. It includes the free carriers' own effect. The bands below are at the undoped lattice, and the gap's further change is the undoped host's under this strain, in r²SCAN.", "known_error": "Against measured lattices, for 17 dopants in Si, Ge, diamond, GaAs, GaSb and two oxides, the median error in the strain over the dopants' density was 0.25 Å³, or 9%, with every sign right, which passed our check. In those oxides, Nb's in SrTiO₃ was 1% too large, and Sn's in In₂O₃ 37% too small. It has no layered host.", "mean_linear_strain_percent": 0.178, "linear_strain_over_the_dopants'_density_ang3": 2.34, "gap's_further_change_eV": 0.01}, "bands": {"method": "Each method is a self-consistent run in VASP 6.6.1 (our patched build) on the structure above, with a Gaussian smearing of 0.08 eV and no spin–orbit coupling. Our own script unfolds its orbitals by projecting them on the host's Bloch states. A doped cell's band edge is where most of the weight of the host's edge state has gone, so the dopant's own states may lie in the gap beyond it. Where the dopant splits degenerate states, an edge or valley is the mean of those that fold onto one k-point of the cell. Changes are from the same cell with no dopant, and an edge's own shift is against the mean potential at the cores of the host's atoms beyond the dopant's neighbours. A share on an atom is that of the weight within all the atoms' spheres. Carriers count as free where over half of their orbital (or 35%, if that gives a whole number of them) lies on the host's few states nearest the edge, or nearly all on its nearest dozen, and the edge itself holds some. Two filled orbitals that share one such state evenly count as one. The plane waves reach 430 eV, with the PAW files Al_GW, Ge_d_GW and P_GW. Levels are from the doped cell's valence edge, and their ranges are over the k-points that were run. The dopant's own are the states with over a quarter of their weight on it, within the energies that were looked at. For these levels, an edge that isn't well defined is taken as the undoped cell's, aligned by the potential at the cores, or, in a cell with no free carriers or partly filled band, as its lowest empty level, if that is higher.", "known_error": "Which of a dopant's carriers are bound, and its own levels, weren't checked against measurements, and one dopant in a cell can't be a mixture of charge states. Mo on 6.25% of In₂O₃'s In sites has no free electrons here in HSE06, though measured Mo-doped films have 2 to 5×10²⁰ cm⁻³. In our tests on F in ZnO and Al in Si, a cutoff of 620 eV with finer grids moved the meta-GGAs' change of gap, Fermi level and mass by at most 1%. For Al in 54 atoms of Si, a finer k-mesh moved HSE06's by 3%, 1% and under 1%. The array's shape matters. For 147 dopants in two shapes of cell, scaled to one concentration, r²SCAN's change of gap differed by a median of 0.012 eV (28% of it), and for one in ten by over 0.04 eV, or more than its own size.", "HSE06, a screened hybrid": {"k_mesh": "2×2×2, shifted off Γ", "spin": "It was started with a moment, and the array's moments are all parallel. An edge's level is the two spins' mean.", "outcome": "The dopant mixes so strongly with the host's valence band that its holes are neither clearly free nor clearly bound, so they are given no number, Fermi level or mass.", "moment_bohr_magnetons": {"in_the_dopant's_sphere": 0.2, "in_its_neighbours'": 0.07}, "undoped_gap_eV": 2.285, "conduction_edge": {"shift_eV": 0.028, "weight_kept_percent": 99, "on_the_dopant_percent": 1.2, "minority_spin_over_majority_eV": 0.005}, "valence_edge": {"note": "It isn't well defined, since the dopant spreads its weight over levels that lie well apart.", "split_in_the_minority_spin_between": [{"shift_eV": -0.229, "weight_percent": 54}, {"shift_eV": 0.531, "weight_percent": 45}]}, "impurity_bands_in_the_gap": [{"spin": "minority", "range_at_its_few_k_points_eV": [0.05, 0.53], "on_the_dopant_percent": 36, "on_its_neighbours_percent": 20, "can_hold_electrons": 1}, {"spin": "majority", "range_at_its_few_k_points_eV": [-0.07, 0.23], "on_the_dopant_percent": 23, "on_its_neighbours_percent": 12, "can_hold_electrons": 2}, {"spin": "minority", "range_at_its_few_k_points_eV": [0.28, 0.53], "on_the_dopant_percent": 30, "on_its_neighbours_percent": 16, "can_hold_electrons": 2}], "energies_looked_at_eV": [-0.9, 4.9], "notes": ["Its k-mesh is too coarse to give a wide band's mean level or filling, and may part one such band into several entries."]}, "r²SCAN, a meta-GGA": {"k_mesh": "6×6×6, shifted off Γ", "spin": "It was started with a moment, and the array's moments are all parallel. An edge's level is the two spins' mean.", "outcome": "The dopant mixes so strongly with the host's valence band that its holes are neither clearly free nor clearly bound, so they are given no number, Fermi level or mass.", "moment_bohr_magnetons": {"cell": 0.96, "in_the_dopant's_sphere": 0.17, "in_its_neighbours'": 0.06}, "undoped_gap_eV": 1.933, "conduction_edge": {"shift_eV": 0.033, "weight_kept_percent": 99, "on_the_dopant_percent": 1.2, "split_in_the_minority_spin_between": [{"shift_eV": 0.01, "weight_percent": 33}, {"shift_eV": 0.051, "weight_percent": 66}], "minority_spin_over_majority_eV": 0.008}, "valence_edge": {"note": "It isn't well defined, since the dopant spreads its weight over levels that lie well apart.", "split_in_the_minority_spin_between": [{"shift_eV": -0.233, "weight_percent": 49}, {"shift_eV": 0.412, "weight_percent": 50}]}, "impurity_bands_in_the_gap": [{"spin": "majority", "mean_eV": 0.11, "range_eV": [-0.04, 0.25], "filled_percent": 99, "on_the_dopant_percent": 25, "on_its_neighbours_percent": 12, "can_hold_electrons": 2}, {"spin": "minority", "mean_eV": 0.22, "range_eV": [-0.06, 0.41], "filled_percent": 67, "on_the_dopant_percent": 31, "on_its_neighbours_percent": 16, "can_hold_electrons": 3}], "dopant's_own_levels": [{"shell": "p", "lies": "in the valence band", "spin": "majority", "mean_eV": -0.04, "range_eV": [-0.23, 0.14], "filled_percent": 100, "on_the_dopant_percent": 29}, {"shell": "p", "lies": "in the gap", "spin": "minority", "mean_eV": 0.21, "range_eV": [-0.02, 0.4], "filled_percent": 70, "on_the_dopant_percent": 31}], "energies_looked_at_eV": [-0.9, 4.5]}, "TASK, a meta-GGA made for band gaps": {"k_mesh": "6×6×6, shifted off Γ", "spin": "It was started with a moment, and the array's moments are all parallel. An edge's level is the two spins' mean.", "outcome": "The dopant mixes so strongly with the host's valence band that its holes are neither clearly free nor clearly bound, so they are given no number, Fermi level or mass.", "moment_bohr_magnetons": {"cell": 0.99, "in_the_dopant's_sphere": 0.19, "in_its_neighbours'": 0.08}, "undoped_gap_eV": 2.492, "conduction_edge": {"shift_eV": 0.032, "weight_kept_percent": 99, "on_the_dopant_percent": 1.2, "split_in_the_minority_spin_between": [{"shift_eV": 0.004, "weight_percent": 33}, {"shift_eV": 0.05, "weight_percent": 66}], "minority_spin_over_majority_eV": 0.007}, "valence_edge": {"note": "It isn't well defined, since the dopant spreads its weight over levels that lie well apart.", "split_in_the_minority_spin_between": [{"shift_eV": -0.231, "weight_percent": 52}, {"shift_eV": 0.474, "weight_percent": 47}]}, "impurity_bands_in_the_gap": [{"spin": "majority", "mean_eV": 0.14, "range_eV": [-0.01, 0.27], "filled_percent": 100, "on_the_dopant_percent": 27, "on_its_neighbours_percent": 12, "can_hold_electrons": 2}, {"spin": "minority", "mean_eV": 0.3, "range_eV": [0.03, 0.47], "filled_percent": 67, "on_the_dopant_percent": 34, "on_its_neighbours_percent": 15, "can_hold_electrons": 3}], "dopant's_own_levels": [{"shell": "p", "lies": "in the gap", "spin": "majority", "mean_eV": 0.03, "range_eV": [-0.18, 0.18], "filled_percent": 100, "on_the_dopant_percent": 31}, {"shell": "p", "lies": "in the gap", "spin": "minority", "mean_eV": 0.29, "range_eV": [0.07, 0.46], "filled_percent": 69, "on_the_dopant_percent": 34}], "energies_looked_at_eV": [-0.9, 5.3]}, "LAK, a meta-GGA made for gaps and bonding": {"k_mesh": "6×6×6, shifted off Γ", "spin": "It was started with a moment, and the array's moments are all parallel. An edge's level is the two spins' mean.", "outcome": "The dopant mixes so strongly with the host's valence band that its holes are neither clearly free nor clearly bound, so they are given no number, Fermi level or mass.", "moment_bohr_magnetons": {"in_the_dopant's_sphere": 0.22, "in_its_neighbours'": 0.07}, "undoped_gap_eV": 2.399, "conduction_edge": {"shift_eV": 0.031, "weight_kept_percent": 99, "on_the_dopant_percent": 1.1, "minority_spin_over_majority_eV": 0.006}, "valence_edge": {"note": "It isn't well defined, since the dopant spreads its weight over levels that lie well apart.", "split_in_the_minority_spin_between": [{"shift_eV": -0.216, "weight_percent": 54}, {"shift_eV": 0.478, "weight_percent": 45}]}, "impurity_bands_in_the_gap": [{"spin": "majority", "mean_eV": 0.13, "range_eV": [0.0, 0.26], "filled_percent": 100, "on_the_dopant_percent": 26, "on_its_neighbours_percent": 13, "can_hold_electrons": 2}, {"spin": "minority", "mean_eV": 0.31, "range_eV": [0.06, 0.48], "filled_percent": 67, "on_the_dopant_percent": 32, "on_its_neighbours_percent": 18, "can_hold_electrons": 3}], "dopant's_own_levels": [{"shell": "p", "lies": "in the gap", "spin": "majority", "mean_eV": 0.01, "range_eV": [-0.19, 0.17], "filled_percent": 100, "on_the_dopant_percent": 30}, {"shell": "p", "lies": "in the gap", "spin": "minority", "mean_eV": 0.3, "range_eV": [0.09, 0.46], "filled_percent": 69, "on_the_dopant_percent": 32}], "energies_looked_at_eV": [-0.9, 4.8]}}, "run_times": ["PBEsol relaxation of a doped cell in VASP, 6 runs (64 atoms): 122 to 311 s each on 8 vCPUs (AMD EPYC).", "r²SCAN relaxation of a doped cell in VASP (64 atoms): 166 s on 16 vCPUs (AMD EPYC).", "r²SCAN relaxation of a doped cell in VASP, 3 runs (64 atoms): 314 to 1,550 s each on 32 vCPUs (AMD EPYC).", "r²SCAN stress of the doped cell in VASP (64 atoms): 1,161 s on 32 vCPUs (AMD EPYC).", "r²SCAN stress of the undoped cell in VASP (64 atoms): 580 s on 32 vCPUs (AMD EPYC).", "r²SCAN bands of the doped cell in VASP (64 atoms): 804 s on 32 vCPUs (Intel Xeon).", "r²SCAN bands of the undoped cell in VASP (64 atoms): 527 s on 32 vCPUs (Intel Xeon).", "r²SCAN bands of the undoped cell with carriers in a uniform background in VASP (64 atoms): 449 s on 32 vCPUs (AMD EPYC).", "TASK bands of the doped cell in VASP (64 atoms): 766 s on 32 vCPUs (AMD EPYC).", "TASK bands of the undoped cell in VASP (64 atoms): 469 s on 32 vCPUs (AMD EPYC).", "LAK bands of the doped cell in VASP (64 atoms): 746 s on 32 vCPUs (AMD EPYC).", "LAK bands of the undoped cell in VASP (64 atoms): 259 s on 32 vCPUs (AMD EPYC).", "HSE06 bands of the doped cell in VASP (64 atoms): 4,056 s on 32 vCPUs (AMD EPYC).", "HSE06 bands of the undoped cell in VASP (64 atoms): 1,948 s on 32 vCPUs (Intel Xeon).", "HSE06 bands of the undoped cell with carriers in a uniform background in VASP (64 atoms): 1,995 s on 32 vCPUs (AMD EPYC)."]}